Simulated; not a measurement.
{"formula": "Zr5AlSn3", "space_group": "P6_3/mcm", "property": "Bader charges", "method": {"name": "r²SCAN, with Bader's analysis of the density", "program": "our DFT code", "known_error": "In our tests on over 100 crystals, our DFT code's and VASP's mean charges of an element differed by 0.01 e in the median, and by about 0.3 e at most, in perchlorates, where our DFT code's match a calculation with all the electrons."}, "notes": ["Sites are numbered by element in the order of the structure's list, and are given only where an element's atoms differ by 0.05 e or more.", "A Bader charge is not an oxidation state: in a salt it's usually smaller, and in an alloy it also counts how the atoms share the space.", "Our own script averages the atoms' charges, and gives any maximum of the density on a bond between two like atoms of a non-metal or metalloid to those atoms.", "Electrons between the atoms, as in an electride, count as an atom's unless the density has a maximum there.", "The values leave out spin–orbit coupling."], "values": {"mean_charges_e": {"Zr": 1.06, "Al": -0.82, "Sn": -1.5}, "charges_of_unlike_sites_e": {"Zr1": 0.95, "Zr2": 1.14}, "mean_basin_volumes_Å3": {"Zr": 17.3, "Al": 20.1, "Sn": 29.1}}, "structure": {"cell": {"a": 8.712, "c": 5.895}, "sites": [["Zr", "4d", "1/3", "2/3", 0], ["Zr", "6g", 0.2692, 0, 0.25], ["Al", "2b", 0, 0, 0], ["Sn", "6g", 0.6141, 0, 0.25]], "relaxed_in": "r²SCAN", "starting_structure": "a measured one from the Crystallography Open Database"}, "ground_state": {"method": "r²SCAN", "program": "our DFT code", "energy_above_hull_meV_per_atom": 0, "magnetic_order": "none"}, "run_times": {"this_property": ["Our DFT code, r²SCAN single point with Bader charges (18 atoms, 324 k-points): 15 s on 16 vCPUs (AMD EPYC)."]}}